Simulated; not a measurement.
{"material": "amorphous Si₆₃P₂₅Y₁₂ oxide", "nominal_atomic_percent": {"O": 67.37, "P": 8.16, "Si": 20.55, "Y": 3.92}, "how_its_cells_were_made": "The learned potential PET-MAD-S 1.6 cooled 6 melts of about 99 atoms (starting temperature 3800 to 4400 K) at 84 to 97 K/ps, with its pressure corrected to DFT's, to 45% of their starting temperature, and then to 300 K in a few ps. VASP, in r²SCAN+rVV10 without spin, then relaxed each glass's atoms and volume at 0 K. Springs kept the hot anions from pairing. So fast a quench leaves more disorder than a real glass has, and the composition may really crystallise or unmix.", "cell": "Number 5 of 6. One cell's values scatter about the glass's.", "atoms_in_the_cell": {"O": 66, "P": 8, "Si": 20, "Y": 4}, "structure": {"method": "A learned potential's quench, last relaxed in r²SCAN+rVV10 by our DFT code.", "cubic_cell_side_angstrom": 11.231, "positions_angstrom": {"O": [[0.46, 5.94, 8.4], [2.58, 6.93, 0.16], [3.67, 4.77, 10.16], [6.89, 7.49, 1.38], [4.49, 5.43, 4.6], [6.14, 0.65, 6.05], [1.44, 0.81, 1.54], [4.07, 1.84, 9.08], [8.42, 2.12, 2.43], [0.11, 0.54, 6.6], [10.64, 3.73, 8.76], [2.66, 6.6, 3.13], [4.58, 8.38, 0.96], [6.15, 8.12, 8.85], [7.51, 0.74, 8.35], [8.75, 0.14, 6.05], [10.35, 10.22, 10.82], [2.23, 0.34, 8.16], [5.29, 10.57, 9.42], [3.78, 10.96, 2.32], [4.43, 5.14, 1.07], [2.35, 1.61, 5.9], [5.87, 0.48, 0.78], [9.49, 2.44, 6.94], [4.26, 9.18, 7.34], [9.25, 6.56, 4.85], [9.65, 5.3, 7.12], [8.71, 1.61, 0.04], [10.54, 2.71, 1.27], [9.64, 7.82, 0.1], [1.77, 1.66, 10.22], [1.97, 2.83, 8.05], [9.46, 5.85, 9.58], [0.09, 8.38, 9.26], [0.55, 7.19, 1.64], [0.66, 3.55, 5.99], [3.68, 8.49, 9.71], [7.95, 7.26, 7.08], [3.15, 3.96, 6.2], [7.51, 2.46, 4.8], [7.16, 9.68, 7.04], [1.76, 4.5, 0.93], [5.17, 7.5, 3.2], [2.85, 3.52, 3.59], [8.69, 8.79, 9.12], [0.2, 5.47, 3.57], [5.04, 2.83, 4.9], [10.56, 7.72, 6.83], [1.92, 7.9, 7.34], [10.84, 10.34, 4.54], [10.3, 9.11, 2.43], [8.22, 3.2, 9.04], [8.45, 4.07, 0.84], [5.88, 0.81, 3.45], [2.21, 10.13, 5.97], [6.09, 9.65, 2.45], [3.49, 7.89, 5.21], [1.49, 9.81, 2.89], [2.36, 9.65, 0.49], [6.1, 5.57, 10.42], [10.18, 1.38, 9.04], [5.55, 3.19, 11.02], [0.55, 7.98, 4.11], [9.37, 6.5, 2.27], [10.08, 1.86, 4.51], [9.16, 4.22, 3.71]], "P": [[5.06, 4.58, 10.92], [8.98, 2.67, 1.08], [0.16, 9.42, 3.57], [10.31, 5.21, 8.53], [9.43, 2.56, 8.5], [1.94, 3.04, 6.49], [2.61, 1.66, 8.98], [5.74, 8.24, 1.96]], "Si": [[9.98, 1.16, 6.0], [9.78, 5.66, 3.64], [8.8, 2.66, 3.91], [1.69, 0.27, 6.61], [4.88, 9.18, 8.85], [7.49, 8.5, 8.04], [2.3, 10.7, 1.75], [0.49, 7.55, 7.95], [3.25, 8.39, 11.23], [2.93, 5.37, 0.32], [7.38, 0.05, 6.94], [6.11, 1.65, 4.79], [9.99, 8.89, 10.06], [5.41, 11.18, 2.16], [10.26, 7.72, 1.58], [3.9, 3.92, 4.72], [2.99, 8.78, 6.48], [1.09, 6.77, 3.11], [3.96, 6.85, 4.09], [9.31, 6.77, 6.44]], "Y": [[11.0, 0.95, 10.97], [1.32, 2.96, 2.29], [8.01, 5.99, 0.03], [6.17, 1.23, 9.99]]}}, "density": {"method": "The volume that VASP's r²SCAN+rVV10 gave after the learned potential's quench.", "known_error": "It was 4% from the measured density (root mean square) in 45 oxide glasses and dense films.", "g_per_cm3": 2.6}, "thermal_conductivity": {"method": "Calculated by the harmonic theory of Allen and Feldman, in r²SCAN+rVV10 without spin, by our plane-wave PAW DFT code. That relaxed the cell's atoms again at its volume, to 0.003 eV/Å, and found its force constants by perturbation theory, at 500 eV and Γ. They were interpolated to 4×4×4 wavevectors, with the long-ranged forces of the Born charges. A mode's diffusivity sums its couplings to the others by the heat flux, and we gave that sum's delta function a Gaussian's standard deviation of 1.5 meV, which is four spacings of the lower half of the modes. The modes have Bose–Einstein statistics, and the structure is frozen at every temperature. Anharmonicity, the long free paths of sound waves, any electrons' heat and a film's interfaces are left out.", "known_error": "It usually reads low, and it failed its check on films. For about 55 bulk oxide glasses at room temperature, it gave a median 0.8 of the measured value, and 0.65 to 1.1 for eight in ten. About a quarter of those were measured as diffusivities, which we multiplied by our own heat capacities. For 19 oxide and nitride films the median was 0.8 too, but that range was 0.5 to 1.6, and it predicted the changes between one laboratory's films no better than assuming none. In–Zn and In–Ga–Zn oxides read 0.45 to 0.75, and no oxide of Hf or Zr could be checked. Other temperatures are nearly unchecked, and the cold values can be much lower still, as Si₃N₄'s was at 100 K.", "cautions": ["Some of these results are doubtful; see the notes after them."], "at_300_k_w_per_m_k": 0.737, "along_x_y_and_z_at_300_k_w_per_m_k": [0.673, 0.807, 0.731], "by_temperature_w_per_m_k": {"100 K": 0.409, "150 K": 0.54, "200 K": 0.628, "250 K": 0.69, "300 K": 0.737, "400 K": 0.804, "500 K": 0.847, "600 K": 0.877}, "notes_on_the_results": {"cautions": ["In this cell, some interpolated modes away from Γ are imaginary, and are left out."]}}, "dielectric_response": {"method": "Perturbation theory in r²SCAN+rVV10 by our DFT code, on a shifted 2×2×2 mesh, with the ions' part from the harmonic modes at Γ. One soft mode can dominate that part in a cell.", "known_error": "These weren't themselves checked against measurements. In 356 oxide cells both constants were a median 2% above those of a method in VASP, whose static constant erred by about 25% against measured oxides. That one was 1.6 to 1.8 times too high for five of nine films with much La or Zr, and only 0.4 to 0.6 of the four highest measured constants, those of Nb₂O₅, SrTa₂O₆, LaLuO₃ and a bismuth borate.", "electronic_dielectric_constant": 2.34, "static_dielectric_constant": 5.2, "mean_born_charges_e": {"O": -1.64, "P": 3.43, "Si": 3.3, "Y": 3.69}}, "run_times": ["r²SCAN+rVV10 relaxation, perturbation theory with a field and Allen–Feldman sums in our DFT code (98 atoms): 502 s on 16 vCPUs (AMD EPYC)."]}